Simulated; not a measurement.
{"step": "CH3C(CH)O* + O* → CH3C(C)O* + OH*", "face": "Pt(111)", "about": "Part of a network of reactions for the thermal atomic layer deposition of Pt on itself. The slab was cut from the crystal at rev-vdW-DF2's lattice (a = 3.954 Å), and is 6.8 Å thick, with its lowest 50% of atoms held. In rev-vdW-DF2's tests of this slab with Cl, CO and an adatom, a finer k-mesh than the energies' moved an energy of adsorption by up to 0.02 eV (1.5%), a wider cell (where the site was the same) by 0.03 eV (1.7%), and more held layers by 0.04 eV (2.7%), where the percentages are of those energies' mean size.", "method": "Plane-wave PAW DFT in our DFT code. rev-vdW-DF2 made the structures and vibrations, from starts that learned potentials proposed, and r²SCAN+rVV10, optB88-vdW and RPBE are single points on those structures. optB88-vdW is close kin to rev-vdW-DF2, so their agreement shows little, and RPBE has no dispersion, so it binds large fragments too weakly. A star marks what is adsorbed. Each fragment is alone in its cell on a clean face, where a film that grows is crowded and rough. Energies are electronic, with no zero-point energy unless they say so. The slab is Pt76, with its lowest 38 atoms held, in a cell of 1.29 nm² by 25 Å, with a dipole correction. Its k-mesh is 2×2 shifted for structures and 3×3 shifted for energies, which are extrapolated from a Gaussian smearing of 0.2 eV. Each energy had a search for lower electronic states. rev-vdW-DF2's also tested for a magnet, and the other methods have spin only where it found one. Wavenumbers are with the slab held still, so by the reduced mass the stretch of a bond to one of its atoms is too low, by up to about half where that atom is much the lighter. Reactants and products are each at their lowest found, and apart, from runs that aren't among those timed here. Atoms count as bonded within 1.22 times the sum of their covalent radii plus 0.1 Å, and hollows of different stacking aren't told apart.", "search": "The learned potential PET-MAD began 18 scans and 40 guesses with the bonds half made, and refined the lowest, which it also tried at 24 other places. Another learned potential climbed from 32 copies of the lowest tops. DFT tried 3 of the lowest paths, and a lower one may exist. Moves between sites and conformers are taken to be faster than the step. One calculator jumped between all these structures, which is the likely cause of any warning on its trajectory's energy.", "known_errors": ["Against 15 barriers of small molecules on Ru, Rh, Ir and NiAl, derived from measurements (three are those of functionals that match molecular beams, one of them RPBE), the mean absolute error was 0.41 eV (46% of the mean size) in rev-vdW-DF2, 0.50 (55%) in r²SCAN+rVV10, 0.35 (39%) in optB88-vdW and 0.16 (18%) in RPBE. On average rev-vdW-DF2 put the 7 from the gas 0.56 eV (77%) too low, the 5 splittings on the surface 0.29 eV (31%) too low and the 3 recombinations 0.28 eV (22%) too high. In rev-vdW-DF2, 29 differences between them of over 0.2 eV (0.87 on average) were 58% off, and 86% had the right sign. So rev-vdW-DF2 missed our pass mark (0.2 eV and 25%, with differences under 50% off and 85% right in sign). RPBE met it. Trends between faces are barely tested. No measured case had a halogen, a precursor or a large ligand, or was on Mo or a silicide.", "A random 162 steps were searched again on PET-MAD alone, about three times as hard and from another seed. In rev-vdW-DF2 its top was over 0.1 eV lower (about 14% of a typical barrier) in 24, and that much higher in 11. Only 10 of the lower ones were converged saddles that lead to the products, and those were at most 0.5 eV lower.", "As a test of the program alone, VASP made r²SCAN+rVV10 single points on the same structures for 1099 steps of smaller fragments without spin. Its barriers differed from our DFT code's by a mean 0.004 eV (0.6% of their mean size), and by at most 0.03."], "outcome": "The top is a saddle that was converged on DFT's forces, with a negative curvature along its mode. DFT relaxations from its two sides gave the structures before and after it. Those could stop at 0.05 eV/Å, so either may be a shelf and no true minimum.", "top_above_the_reactants_eV": {"rev-vdW-DF2": 1.4, "r²SCAN+rVV10": 1.52, "optB88-vdW": 1.45, "RPBE": 1.42, "range": "0.12 eV, 8% of their mean size (0.12 eV without RPBE)"}, "reaction_energy_eV": {"rev-vdW-DF2": -0.1, "r²SCAN+rVV10": -0.03, "optB88-vdW": -0.1, "RPBE": -0.35, "range": "0.32 eV, 221% of their mean size (0.07 eV without RPBE)", "signs": "too near zero to tell"}, "rates": {"about": "By transition-state theory, at kT/h over the highest in free energy of the top and the two sides, with no tunnelling, diffusion or count of equivalent paths. Where two fragments meet, a constant is per site, and is to be multiplied by both coverages. The adsorbate's atoms vibrate harmonically on a rigid slab, with imaginary modes and those under 50 cm⁻¹ raised to that, which understates the entropy of what is loosely bound.", "°C": [200, 300, 400], "forward": {"rev-vdW-DF2_zero_point_change_to_the_top_eV": -0.16, "rev-vdW-DF2_prefactor_over_the_top_at_300_°C_per_s": "1.3e+13", "log10_rate_constant_per_s": {"rev-vdW-DF2": [-0.2, 2.2, 3.9], "r²SCAN+rVV10": [-1.4, 1.2, 3.0], "optB88-vdW": [-0.7, 1.8, 3.5], "RPBE": [-0.4, 2.1, 3.8], "range": [1.2, 1.0, 0.9], "range_without_RPBE": [1.2, 1.0, 0.9]}}, "backward": {"rev-vdW-DF2_zero_point_change_to_the_top_eV": -0.12, "rev-vdW-DF2_prefactor_over_the_top_at_300_°C_per_s": "9.7e+11", "log10_rate_constant_per_s": {"rev-vdW-DF2": [-2.8, -0.2, 1.6], "r²SCAN+rVV10": [-3.3, -0.6, 1.3], "optB88-vdW": [-3.3, -0.6, 1.2], "RPBE": [-5.6, -2.5, -0.4], "range": [2.8, 2.3, 2.0], "range_without_RPBE": [0.5, 0.4, 0.4]}}}, "in_rev-vdW-DF2": {"apart": {"CH3C(CH)O*": "C to 2 Pt; O to 1 Pt", "O*": "O to 3 Pt", "CH3C(C)O*": "C to 3 Pt", "OH*": "O to 2 Pt"}, "along_the_path": {"before": {"eV_against_the_top_on_the_structures_mesh": -0.93, "parting_C1–H2_Å": 1.1, "forming_H2–O9_Å": 2.83, "bonded": "C to 2 Pt; O to 1 Pt; O to 3 Pt"}, "top": {"eV_against_the_top_on_the_structures_mesh": 0.0, "parting_C1–H2_Å": 1.38, "forming_H2–O9_Å": 1.24, "bonded": "C to 2 Pt; O to 1 Pt; O to 2 Pt"}, "after": {"eV_against_the_top_on_the_structures_mesh": -1.35, "parting_C1–H2_Å": 2.94, "forming_H2–O9_Å": 0.98, "bonded": "C to 3 Pt; O to 2 Pt"}}, "at_the_top": {"bonds_to_the_slab_Å": {"C1–Pt(s)": [2.0, 2.04], "O8–Pt(s)": [2.14], "O9–Pt(s)": [2.05, 2.07]}, "own_bonds_Å": {"C1–H2": 1.38, "C1–C3": 1.45, "C3–C4": 1.49, "C4–H5": 1.1, "C4–H6": 1.1, "C4–H7": 1.1, "C3–O8": 1.27, "H2–O9": 1.24}, "bader_charge_e": -0.74, "bader_charges_e": {"C1": -0.33, "H2": 0.41, "C3": 0.81, "C4": 0.01, "H5": 0.06, "H6": 0.05, "H7": 0.05, "O8": -1.0, "O9": -0.79}, "work_function_eV": {"clean": 5.95, "with_it": 5.27}, "d_band_centre_of_the_bonded_atoms_when_clean_eV": -2.18, "largest_move_of_a_slab_atom_Å": 0.27, "wavenumbers_cm-1": "1469i 56 79 126 165 223 283 323 362 433 479 562 575 654 913 961 988 1149 1241 1310 1336 1388 1413 1451 2946 3011 3058", "structure_Å": "C1 0.00 0.00 1.49; H2 -0.09 1.35 1.76; C3 -0.14 -1.05 2.48; C4 0.26 -0.81 3.90; H5 -0.54 -0.23 4.39; H6 0.40 -1.76 4.43; H7 1.17 -0.20 3.93; O8 -0.63 -2.18 2.17; O9 -0.05 2.57 1.52; Pt(s) -1.27 0.27 -0.03; Pt(s) 1.47 -0.45 0.15; Pt(s) -0.85 -2.47 0.06; Pt(s) -1.40 3.26 0.12; Pt(s) 1.31 2.36 0.01"}}, "run_times": ["a search for a fragment's poses with the learned potential PET-MAD (84 atoms): 659 s on 16 vCPUs (Intel Xeon).", "a search for a step's saddles with the learned potential PET-MAD (85 atoms): 2,030 s on 16 vCPUs (AMD EPYC).", "rev-vdW-DF2 search for a saddle and its ends in our DFT code, with the learned potential PET-MAD choosing the steps, 2 runs (85 atoms): 809 to 8,282 s each on 16 vCPUs (AMD EPYC, Intel Xeon).", "rev-vdW-DF2 relaxation of a slab in our DFT code (76 atoms): 85 s on 16 vCPUs (Intel Xeon).", "rev-vdW-DF2 single point on a slab in our DFT code, with a search for lower electronic states, 3 runs (76 to 85 atoms): 26 to 1,210 s each on 16 vCPUs (AMD EPYC, Intel Xeon).", "r²SCAN+rVV10 single point on a slab in our DFT code, with a search for lower electronic states, 2 runs (76 to 85 atoms): 201 to 723 s each on 16 vCPUs (AMD EPYC, Intel Xeon).", "optB88-vdW single point on a slab in our DFT code, with a search for lower electronic states, 2 runs (76 to 85 atoms): 106 to 255 s each on 16 vCPUs (AMD EPYC, Intel Xeon).", "RPBE single point on a slab in our DFT code, with a search for lower electronic states, 2 runs (76 to 85 atoms): 88 to 221 s each on 16 vCPUs (Intel Xeon).", "searches for saddles and their ends with a learned potential, and not DFT (85 atoms): 33 s on one shared H100.", "rev-vdW-DF2 force constants of an adsorbate by finite differences in our DFT code, 2 runs (85 atoms): 810 to 1,232 s each on 16 vCPUs (AMD EPYC, Intel Xeon)."]}